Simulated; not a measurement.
{"pair": "I–Ba", "atomic_numbers": [53, 56], "series": ["Short-range repulsion between I and another atom", "Short-range repulsion between Ba and another atom"], "about": "The energy of two neutral atoms as they're pushed together, over that of the separate atoms in the same method. It sets how an ion scatters and slows in plasma etching, sputtering and implantation. Each value is that of the lowest electronic state found with the nuclei at rest. A real collision can be too fast to stay in that state, and can eject electrons, and in a solid the neighbours change the last few eV.", "method": "All-electron calculations in PySCF, spin-unrestricted, with scalar relativity (spin-free X2C), Gaussian nuclei, density fitting and no spin–orbit coupling. The basis is Dyall's uncontracted all-electron triple-zeta one, to which we added even-tempered diffuse functions, and d and f functions in its gaps. It has no counterpoise correction. Of the functionals, r²SCAN is the main one, and only ωB97M-V has a term for dispersion.", "search": "At each distance r²SCAN searched the spins and the numbers of filled σ, π, δ and φ orbitals, in the like double-zeta basis, with real orbitals and the symmetry C2v. It moved one electron at a time, tried the neighbouring distances' configurations and orbitals, and tried opposite spins on the two atoms. The other methods ranked up to twelve of its configurations within 2 eV of its lowest, in that basis. Its own lowest few and each of theirs were then run in the triple-zeta basis, where each method gives its lowest. They all start from r²SCAN's orbitals, so they can miss a state that it puts higher or lacks, as where Hartree–Fock would part the two spins further, or slide into another of the same symmetry. No solution's stability was tested, so one may be a saddle point, and too high. For each free atom, up to eight within 2 eV were run in every method. A d-block atom was also run from every high-spin filling of its s and d orbitals, and of their hybrids. Under about 100 eV, Hartree–Fock then made a like search of its own for the pair, and gives the lower of its two results. MP2 and CCSD(T) weren't run on that search's states.", "correlated_methods": "CCSD(T) is unrestricted MP2 in the triple-zeta basis, plus the difference between CCSD(T) and MP2 in the double-zeta one, without its highest empty orbitals. For the pair it's the lowest over the configurations that are lowest in r²SCAN, ωB97M-V or MP2. A run with an amplitude over 0.6 has broken down, and isn't counted, for the pair or for an atom. CCSD(T) also needs the same Hartree–Fock determinant in both bases. So under 100 eV it isn't given where a jump in the difference between their MP2 correlation energies suggests otherwise, as at about 0.2% of points. MP2 and CCSD(T) correlate the outer 27 of the 109 electrons, and are given only at distances where a gap still lies between those and the rest. In MP2 tests of four heavy pairs that freeze shallow shells, that raised the repulsion by up to 4% at 20 to 110 eV, and by up to 16% at a few eV.", "formulas": "ZBL, Kr–C and Molière aren't calculations of this pair. They're the general screened Coulomb formulas that simulators of sputtering and implantation use, with the last two on Firsov's screening length, as in SDTrimSP's manual (Mutzke et al., report IPP 2019-02).", "numerical_checks": "A sample of 89 pairs was searched again, about twice as widely. Atoms with open d shells are the hardest to search, and there is one such atom in 39 of those pairs, and two in 14. Of the sample's 1845 distances, the second search was over 0.05 eV lower at 5 (at worst by 0.08 eV, for Mg–La at 2.2 Å, or 4% of its energy of 2.11 eV), and the first at 4 (at worst by 0.12 eV, for Br–Zr at 2 Å, or 7.1% of its energy of -1.67 eV). At 24 test geometries of 12 pairs, a much finer grid, exact integrals on the same density, and dropping fewer nearly dependent functions each moved r²SCAN's repulsion by at most 0.004 eV, and at most 0.7%.", "lab_check": "This sort of pair hasn't been checked against measurements, which we have only for pairs of noble gases. Pairs of noble gases missed our check against 26 curves of 14 pairs, which were fitted to the scattering of fast beams between 1954 and 1974, and mostly come from one review (Leonas, Sov. Phys. Usp. 15, 266 (1973)). At the middles of those curves, from 0.4 to 78 eV, r²SCAN's closest approach is off by a mean 5.4% (the mark was 5%, the signed mean is +3.7% and the worst 13%), CCSD(T)'s by 5.4% and the ZBL formula's by 9.7%. In its changes between pairs, of a mean 0.61 Å, r²SCAN is off by 21% (the mark was a third), with the right sign in 219 of the 222 over 0.1 Å.", "doubts": ["Some of these results are doubtful; see the notes after them."], "free_atoms_in_r²SCAN": {"I": {"spin": 1, "highest_filled_level_eV": -7.0}, "Ba": {"spin": 0, "highest_filled_level_eV": -3.21}}, "energies_eV": [{"distance_Å": 0.35, "r²SCAN": 10472.7, "LDA": 10444.8, "PBE0": 10468.7, "ωB97M-V": 10475.3, "Hartree–Fock": 10497.7, "ZBL": 10998.7, "Kr–C": 9992.3, "Molière": 11398.0}, {"distance_Å": 0.4, "r²SCAN": 7279.1, "LDA": 7252.7, "PBE0": 7275.4, "ωB97M-V": 7281.5, "Hartree–Fock": 7306.6, "MP2": 7297.0, "CCSD(T)": 7299.7, "ZBL": 7564.0, "Kr–C": 6812.4, "Molière": 8128.8}, {"distance_Å": 0.45, "r²SCAN": 5211.6, "LDA": 5189.5, "PBE0": 5209.5, "ωB97M-V": 5214.9, "Hartree–Fock": 5239.0, "MP2": 5228.1, "CCSD(T)": 5231.5, "ZBL": 5349.5, "Kr–C": 4770.6, "Molière": 5919.6}, {"distance_Å": 0.5, "r²SCAN": 3808.8, "LDA": 3790.0, "PBE0": 3807.7, "ωB97M-V": 3812.4, "Hartree–Fock": 3836.1, "MP2": 3824.8, "CCSD(T)": 3828.2, "ZBL": 3870.0, "Kr–C": 3415.6, "Molière": 4377.4}, {"distance_Å": 0.6, "r²SCAN": 2093.1, "LDA": 2078.3, "PBE0": 2094.0, "ωB97M-V": 2098.3, "Hartree–Fock": 2122.8, "MP2": 2104.8, "CCSD(T)": 2111.2, "ZBL": 2134.8, "Kr–C": 1845.6, "Molière": 2473.1}, {"distance_Å": 0.7, "r²SCAN": 1268.6, "LDA": 1256.3, "PBE0": 1269.6, "ωB97M-V": 1273.2, "Hartree–Fock": 1296.6, "MP2": 1278.0, "CCSD(T)": 1284.2, "ZBL": 1241.4, "Kr–C": 1051.7, "Molière": 1440.4}, {"distance_Å": 0.8, "r²SCAN": 808.5, "LDA": 798.3, "PBE0": 809.2, "ωB97M-V": 812.3, "Hartree–Fock": 827.9, "MP2": 818.1, "CCSD(T)": 820.5, "ZBL": 750.9, "Kr–C": 622.6, "Molière": 857.0}, {"distance_Å": 0.9, "r²SCAN": 523.4, "LDA": 515.9, "PBE0": 523.6, "ωB97M-V": 526.1, "Hartree–Fock": 539.1, "MP2": 531.5, "CCSD(T)": 532.7, "ZBL": 468.6, "Kr–C": 378.9, "Molière": 518.1}, {"distance_Å": 1.0, "r²SCAN": 346.1, "LDA": 340.3, "PBE0": 346.3, "ωB97M-V": 348.2, "Hartree–Fock": 358.4, "MP2": 352.0, "CCSD(T)": 353.3, "ZBL": 300.2, "Kr–C": 235.3, "Molière": 317.2}, {"distance_Å": 1.1, "r²SCAN": 236.9, "LDA": 232.4, "PBE0": 237.2, "ωB97M-V": 238.7, "Hartree–Fock": 246.5, "MP2": 241.6, "CCSD(T)": 242.6, "ZBL": 196.8, "Kr–C": 148.3, "Molière": 196.1}, {"distance_Å": 1.2, "r²SCAN": 166.5, "LDA": 162.8, "PBE0": 166.7, "ωB97M-V": 168.0, "Hartree–Fock": 174.2, "MP2": 170.1, "CCSD(T)": 171.0, "ZBL": 131.7, "Kr–C": 94.59, "Molière": 122.3}, {"distance_Å": 1.3, "r²SCAN": 119.0, "LDA": 115.8, "PBE0": 119.1, "ωB97M-V": 120.2, "Hartree–Fock": 125.1, "MP2": 121.5, "CCSD(T)": 122.3, "ZBL": 89.79, "Kr–C": 60.88, "Molière": 76.78}, {"distance_Å": 1.4, "r²SCAN": 85.21, "LDA": 82.57, "PBE0": 85.29, "ωB97M-V": 86.62, "Hartree–Fock": 90.63, "MP2": 87.1, "CCSD(T)": 87.96, "ZBL": 62.27, "Kr–C": 39.46, "Molière": 48.5}, {"distance_Å": 1.5, "r²SCAN": 61.2, "LDA": 59.01, "PBE0": 61.33, "ωB97M-V": 62.57, "Hartree–Fock": 66.1, "MP2": 62.75, "CCSD(T)": 63.57, "ZBL": 43.86, "Kr–C": 25.73, "Molière": 30.79}, {"distance_Å": 1.6, "r²SCAN": 44.36, "LDA": 42.56, "PBE0": 44.54, "ωB97M-V": 45.7, "Hartree–Fock": 48.7, "MP2": 45.69, "CCSD(T)": 46.44, "ZBL": 31.32, "Kr–C": 16.87, "Molière": 19.63}, {"distance_Å": 1.8, "r²SCAN": 22.15, "LDA": 20.43, "PBE0": 22.13, "ωB97M-V": 22.92, "Hartree–Fock": 25.75, "MP2": 22.67, "CCSD(T)": 23.38, "ZBL": 16.56, "Kr–C": 7.333, "Molière": 8.075}, {"distance_Å": 2.0, "r²SCAN": 9.486, "LDA": 8.285, "PBE0": 9.552, "ωB97M-V": 10.28, "Hartree–Fock": 12.35, "MP2": 9.973, "CCSD(T)": 10.58, "ZBL": 9.099, "Kr–C": 3.23, "Molière": 3.362}, {"distance_Å": 2.2, "r²SCAN": 2.7, "LDA": 1.855, "PBE0": 2.819, "ωB97M-V": 3.419, "Hartree–Fock": 4.938, "MP2": 3.154, "CCSD(T)": 3.64, "ZBL": 5.15, "Kr–C": 1.437, "Molière": 1.414}, {"distance_Å": 2.4, "r²SCAN": -0.92, "LDA": -1.495, "PBE0": -0.755, "ωB97M-V": -0.265, "Hartree–Fock": 0.823, "MP2": -0.489, "CCSD(T)": -0.098, "ZBL": 2.98, "Kr–C": 0.645, "Molière": 0.6}, {"distance_Å": 2.6, "r²SCAN": -2.775, "LDA": -3.148, "PBE0": -2.575, "ωB97M-V": -2.175, "Hartree–Fock": -1.403, "MP2": -2.368, "CCSD(T)": -2.045, "ZBL": 1.753, "Kr–C": 0.291, "Molière": 0.256}], "closest_approach": {"about": "The turning point of a head-on collision with that energy in the centre-of-mass frame, by interpolating each method's energies.", "values": [{"energy_eV": 1, "distance_Å": {"r²SCAN": 2.278, "LDA": 2.24, "PBE0": 2.286, "ωB97M-V": 2.316, "Hartree–Fock": 2.389, "MP2": 2.302, "CCSD(T)": 2.327, "ZBL": 2.817, "Kr–C": 2.29, "Molière": 2.281}, "formulas'_errors_in_%_of_r²SCAN's_distance": {"ZBL": 23.6, "Kr–C": 0.5, "Molière": 0.1}, "of_the_methods_but_Hartree–Fock": {"spread_in_%_of_r²SCAN's_distance": 3.8, "against_ZBL": "all stop the atoms closer together"}}, {"energy_eV": 3, "distance_Å": {"r²SCAN": 2.188, "LDA": 2.153, "PBE0": 2.193, "ωB97M-V": 2.217, "Hartree–Fock": 2.28, "MP2": 2.206, "CCSD(T)": 2.227, "ZBL": 2.397, "Kr–C": 2.018, "Molière": 2.026}, "formulas'_errors_in_%_of_r²SCAN's_distance": {"ZBL": 9.6, "Kr–C": -7.8, "Molière": -7.4}, "of_the_methods_but_Hartree–Fock": {"spread_in_%_of_r²SCAN's_distance": 3.3, "against_ZBL": "all stop the atoms closer together"}}, {"energy_eV": 10, "distance_Å": {"r²SCAN": 1.989, "LDA": 1.963, "PBE0": 1.99, "ωB97M-V": 2.006, "Hartree–Fock": 2.052, "MP2": 1.999, "CCSD(T)": 2.013, "ZBL": 1.968, "Kr–C": 1.725, "Molière": 1.752}, "formulas'_errors_in_%_of_r²SCAN's_distance": {"ZBL": -1.1, "Kr–C": -13.3, "Molière": -11.9}, "of_the_methods_but_Hartree–Fock": {"spread_in_%_of_r²SCAN's_distance": 2.5, "against_ZBL": "they disagree on the sign"}}, {"energy_eV": 30, "distance_Å": {"r²SCAN": 1.716, "LDA": 1.699, "PBE0": 1.716, "ωB97M-V": 1.725, "Hartree–Fock": 1.754, "MP2": 1.723, "CCSD(T)": 1.73, "ZBL": 1.613, "Kr–C": 1.464, "Molière": 1.506}, "formulas'_errors_in_%_of_r²SCAN's_distance": {"ZBL": -6.0, "Kr–C": -14.7, "Molière": -12.2}, "of_the_methods_but_Hartree–Fock": {"spread_in_%_of_r²SCAN's_distance": 1.8, "against_ZBL": "all stop the atoms farther apart"}}, {"energy_eV": 100, "distance_Å": {"r²SCAN": 1.352, "LDA": 1.343, "PBE0": 1.352, "ωB97M-V": 1.356, "Hartree–Fock": 1.369, "MP2": 1.358, "CCSD(T)": 1.361, "ZBL": 1.271, "Kr–C": 1.188, "Molière": 1.243}, "formulas'_errors_in_%_of_r²SCAN's_distance": {"ZBL": -6.0, "Kr–C": -12.2, "Molière": -8.1}, "of_the_methods_but_Hartree–Fock": {"spread_in_%_of_r²SCAN's_distance": 1.3, "against_ZBL": "all stop the atoms farther apart"}}, {"energy_eV": 300, "distance_Å": {"r²SCAN": 1.037, "LDA": 1.032, "PBE0": 1.037, "ωB97M-V": 1.039, "Hartree–Fock": 1.046, "MP2": 1.042, "CCSD(T)": 1.043, "ZBL": 1.0, "Kr–C": 0.949, "Molière": 1.011}, "formulas'_errors_in_%_of_r²SCAN's_distance": {"ZBL": -3.5, "Kr–C": -8.5, "Molière": -2.4}, "of_the_methods_but_Hartree–Fock": {"spread_in_%_of_r²SCAN's_distance": 1.0, "against_ZBL": "all stop the atoms farther apart"}}, {"energy_eV": 1000, "distance_Å": {"r²SCAN": 0.752, "LDA": 0.749, "PBE0": 0.752, "ωB97M-V": 0.753, "Hartree–Fock": 0.757, "MP2": 0.754, "CCSD(T)": 0.755, "ZBL": 0.742, "Kr–C": 0.709, "Molière": 0.77}, "formulas'_errors_in_%_of_r²SCAN's_distance": {"ZBL": -1.3, "Kr–C": -5.7, "Molière": 2.4}, "of_the_methods_but_Hartree–Fock": {"spread_in_%_of_r²SCAN's_distance": 0.7, "against_ZBL": "all stop the atoms farther apart"}}, {"energy_eV": 3000, "distance_Å": {"r²SCAN": 0.538, "LDA": 0.537, "PBE0": 0.538, "ωB97M-V": 0.539, "Hartree–Fock": 0.54, "MP2": 0.539, "CCSD(T)": 0.539, "ZBL": 0.542, "Kr–C": 0.52, "Molière": 0.565}, "formulas'_errors_in_%_of_r²SCAN's_distance": {"ZBL": 0.6, "Kr–C": -3.4, "Molière": 5.0}, "of_the_methods_but_Hartree–Fock": {"spread_in_%_of_r²SCAN's_distance": 0.4, "against_ZBL": "all stop the atoms closer together"}}]}, "momentum_transfer_cross_section": {"about": "The classical scattering integral of 1 − cos θ over the impact area, at that energy in the centre-of-mass frame, by our own quadrature. A calculated curve counts only where it's positive, so the pair's attraction is left out. The nuclear stopping is the energy that the moving atom loses to one at rest, integrated over the impact area, and so is that area times half its loss in a head-on collision. It's for the elements' mean masses, and leaves out electronic stopping.", "values": [{"energy_eV": 100, "area_Å²": {"r²SCAN": 6.78, "LDA": 6.68, "PBE0": 6.78, "ωB97M-V": 6.83, "Hartree–Fock": 6.99, "MP2": 6.84, "CCSD(T)": 6.88, "ZBL": 5.84, "Kr–C": 5.02, "Molière": 5.43}, "formulas'_errors_in_%_of_r²SCAN's_area": {"ZBL": -13.8, "Kr–C": -25.9, "Molière": -19.8}, "nuclear_stopping": {"I on Ba": {"energy_in_the_laboratory_eV": 192, "eV_Å²": {"r²SCAN": 651.0, "ZBL": 561.0}}, "Ba on I": {"energy_in_the_laboratory_eV": 208, "eV_Å²": {"r²SCAN": 705.0, "ZBL": 607.0}}}}, {"energy_eV": 300, "area_Å²": {"r²SCAN": 4.09, "LDA": 4.05, "PBE0": 4.09, "ωB97M-V": 4.1, "Hartree–Fock": 4.17, "MP2": 4.13, "CCSD(T)": 4.14, "ZBL": 3.68, "Kr–C": 3.29, "Molière": 3.69}, "formulas'_errors_in_%_of_r²SCAN's_area": {"ZBL": -9.9, "Kr–C": -19.5, "Molière": -9.8}, "nuclear_stopping": {"I on Ba": {"energy_in_the_laboratory_eV": 577, "eV_Å²": {"r²SCAN": 1180.0, "ZBL": 1060.0}}, "Ba on I": {"energy_in_the_laboratory_eV": 625, "eV_Å²": {"r²SCAN": 1270.0, "ZBL": 1150.0}}}}, {"energy_eV": 1000, "area_Å²": {"r²SCAN": 2.2, "LDA": 2.18, "PBE0": 2.2, "ωB97M-V": 2.2, "Hartree–Fock": 2.23, "MP2": 2.21, "CCSD(T)": 2.22, "ZBL": 2.09, "Kr–C": 1.91, "Molière": 2.22}, "formulas'_errors_in_%_of_r²SCAN's_area": {"ZBL": -4.8, "Kr–C": -13.2, "Molière": 1.1}, "nuclear_stopping": {"I on Ba": {"energy_in_the_laboratory_eV": 1924, "eV_Å²": {"r²SCAN": 2110.0, "ZBL": 2010.0}}, "Ba on I": {"energy_in_the_laboratory_eV": 2082, "eV_Å²": {"r²SCAN": 2280.0, "ZBL": 2170.0}}}}, {"energy_eV": 3000, "area_Å²": {"r²SCAN": 1.15, "LDA": 1.15, "PBE0": 1.15, "ωB97M-V": 1.15, "Hartree–Fock": 1.16, "MP2": 1.16, "CCSD(T)": 1.16, "ZBL": 1.15, "Kr–C": 1.06, "Molière": 1.26}, "formulas'_errors_in_%_of_r²SCAN's_area": {"ZBL": 0.2, "Kr–C": -7.8, "Molière": 9.5}, "nuclear_stopping": {"I on Ba": {"energy_in_the_laboratory_eV": 5772, "eV_Å²": {"r²SCAN": 3320.0, "ZBL": 3330.0}}, "Ba on I": {"energy_in_the_laboratory_eV": 6246, "eV_Å²": {"r²SCAN": 3590.0, "ZBL": 3600.0}}}}]}, "electronic_states": {"about": "In r²SCAN. The screening is the energy as a share of the bare nuclei's repulsion. The spin is the excess of electrons with one spin over those with the other, or 2S. Where S² is well over S(S + 1), the determinant mixes several spin states, and its spin needn't be the true ground state's. Other methods' spins are given where their lowest configuration's differs. A dipole is positive if the second atom's end is. The next configuration's energy is over the lowest's, and is given only where one that was run lies within 1 eV. It has to differ in its numbers of σ, π, δ or φ electrons, or of doubly filled orbitals.", "values": [{"distance_Å": 0.35, "screening": 0.0858, "electrons": "38 σ, 46 π, 21 δ, 4 φ", "spin": 3, "S²": 3.76, "highest_filled_level_eV": -3.8, "dipole_D": -0.47, "next_configuration_eV": 0.52, "starts_tried": 20}, {"distance_Å": 0.4, "screening": 0.0681, "electrons": "38 σ, 47 π, 20 δ, 4 φ", "spin": 1, "S²": 0.75, "highest_filled_level_eV": -3.43, "dipole_D": 0.65, "starts_tried": 8}, {"distance_Å": 0.45, "screening": 0.0549, "electrons": "38 σ, 47 π, 20 δ, 4 φ", "spin": 1, "S²": 0.75, "highest_filled_level_eV": -4.49, "dipole_D": 0.92, "starts_tried": 8}, {"distance_Å": 0.5, "screening": 0.0446, "electrons": "38 σ, 47 π, 20 δ, 4 φ", "spin": 1, "S²": 0.75, "highest_filled_level_eV": -7.12, "dipole_D": -0.11, "starts_tried": 17}, {"distance_Å": 0.6, "screening": 0.0294, "electrons": "40 σ, 46 π, 20 δ, 3 φ", "spin": 3, "S²": 3.76, "highest_filled_level_eV": -5.34, "dipole_D": 0.8, "spin_in_other_methods": {"Hartree–Fock": 1}, "starts_tried": 21}, {"distance_Å": 0.7, "screening": 0.0208, "electrons": "40 σ, 48 π, 20 δ, 1 φ", "spin": 1, "S²": 0.75, "highest_filled_level_eV": -4.13, "dipole_D": -0.18, "starts_tried": 22}, {"distance_Å": 0.8, "screening": 0.0151, "electrons": "43 σ, 46 π, 20 δ", "spin": 3, "S²": 3.78, "highest_filled_level_eV": -3.96, "dipole_D": -0.44, "spin_in_other_methods": {"Hartree–Fock": 7, "MP2": 7}, "next_configuration_eV": 0.22, "starts_tried": 25}, {"distance_Å": 0.9, "screening": 0.011, "electrons": "43 σ, 48 π, 18 δ", "spin": 3, "S²": 4.37, "highest_filled_level_eV": -3.32, "dipole_D": 0.83, "next_configuration_eV": 0.59, "starts_tried": 27}, {"distance_Å": 1.0, "screening": 0.0081, "electrons": "43 σ, 48 π, 18 δ", "spin": 3, "S²": 3.76, "highest_filled_level_eV": -3.13, "dipole_D": 1.23, "next_configuration_eV": 0.9, "starts_tried": 20}, {"distance_Å": 1.1, "screening": 0.0061, "electrons": "43 σ, 48 π, 18 δ", "spin": 3, "S²": 3.76, "highest_filled_level_eV": -2.75, "dipole_D": 1.61, "spin_in_other_methods": {"ωB97M-V": 1}, "next_configuration_eV": 0.09, "starts_tried": 17}, {"distance_Å": 1.2, "screening": 0.00468, "electrons": "42 σ, 48 π, 19 δ", "spin": 1, "S²": 0.75, "highest_filled_level_eV": -1.89, "dipole_D": 2.36, "spin_in_other_methods": {"Hartree–Fock": 3}, "next_configuration_eV": 0.18, "starts_tried": 15}, {"distance_Å": 1.3, "screening": 0.00362, "electrons": "43 σ, 48 π, 18 δ", "spin": 3, "S²": 3.76, "highest_filled_level_eV": -2.69, "dipole_D": 0.44, "spin_in_other_methods": {"LDA": 1, "ωB97M-V": 1}, "next_configuration_eV": 0.05, "starts_tried": 16}, {"distance_Å": 1.4, "screening": 0.00279, "electrons": "43 σ, 48 π, 18 δ", "spin": 3, "S²": 3.76, "highest_filled_level_eV": -2.79, "dipole_D": 0.41, "next_configuration_eV": 0.59, "starts_tried": 19}, {"distance_Å": 1.5, "screening": 0.00215, "electrons": "43 σ, 48 π, 18 δ", "spin": 3, "S²": 3.76, "highest_filled_level_eV": -2.9, "dipole_D": 0.75, "starts_tried": 17}, {"distance_Å": 1.6, "screening": 0.00166, "electrons": "43 σ, 48 π, 18 δ", "spin": 3, "S²": 3.76, "highest_filled_level_eV": -2.4, "dipole_D": 0.86, "next_configuration_eV": 0.02, "starts_tried": 20}, {"distance_Å": 1.8, "screening": 0.000933, "electrons": "45 σ, 48 π, 16 δ", "spin": 1, "S²": 0.75, "highest_filled_level_eV": -3.03, "dipole_D": 0.94, "next_configuration_eV": 0.55, "starts_tried": 16}, {"distance_Å": 2.0, "screening": 0.000444, "electrons": "45 σ, 48 π, 16 δ", "spin": 1, "S²": 0.75, "highest_filled_level_eV": -2.88, "dipole_D": 2.17, "starts_tried": 15}, {"distance_Å": 2.2, "screening": 0.000139, "electrons": "45 σ, 48 π, 16 δ", "spin": 1, "S²": 0.75, "highest_filled_level_eV": -2.82, "dipole_D": 2.89, "starts_tried": 9}, {"distance_Å": 2.4, "screening": -5.16e-05, "electrons": "45 σ, 48 π, 16 δ", "spin": 1, "S²": 0.75, "highest_filled_level_eV": -2.87, "dipole_D": 3.33, "starts_tried": 8}, {"distance_Å": 2.6, "screening": -0.000169, "electrons": "45 σ, 48 π, 16 δ", "spin": 1, "S²": 0.75, "highest_filled_level_eV": -2.99, "dipole_D": 3.79, "starts_tried": 8}]}, "convergence_with_the_basis": [{"distance_Å": 0.5, "r²SCAN_eV": {"double_zeta": 3871.6, "triple_zeta": 3808.8, "quadruple_zeta": 3774.8}, "triple_over_quadruple_in_%": 0.9}, {"distance_Å": 1.0, "r²SCAN_eV": {"double_zeta": 354.2, "triple_zeta": 346.1, "quadruple_zeta": 344.1}, "triple_over_quadruple_in_%": 0.6}, {"distance_Å": 1.8, "r²SCAN_eV": {"double_zeta": 22.34, "triple_zeta": 22.15, "quadruple_zeta": 22.03}, "triple_over_quadruple_in_%": 0.5}, {"distance_Å": 2.2, "r²SCAN_eV": {"double_zeta": 2.791, "triple_zeta": 2.7, "quadruple_zeta": 2.672}, "triple_over_quadruple_in_%": 1.0}], "against_VASP": {"about": "How close VASP's PAW files can come. These are other runs than those above: r²SCAN without spin and with Fermi smearing of 0.3 eV, for the pair and its atoms, so that both codes treat spin and occupations alike. The values are free energies. VASP had its PBE-made files, a cubic box of 11 Å and the stated cutoff. Its error is against PySCF with all electrons, and includes those of its frozen cores, its overlapping spheres, its cutoff and its box, and that of PySCF's basis. The box's reached 3.5% in tests with Cs, at 3 eV. VASP's error is given as a percentage only where the all-electron repulsion is over 3 eV. A null is a run that didn't converge or finish, as VASP's may not where its spheres overlap far.", "values": [{"distance_Å": 1.1, "all_electrons_eV": 237.2, "VASP_eV": {"I and Ba_sv at 400 eV": 205.0, "I_sv_GW and Ba_sv_GW at 900 eV": 255.7}, "error_in_%": {"I and Ba_sv at 400 eV": -13.6, "I_sv_GW and Ba_sv_GW at 900 eV": 7.8}}, {"distance_Å": 1.2, "all_electrons_eV": 166.8, "VASP_eV": {"I and Ba_sv at 400 eV": 156.4, "I_sv_GW and Ba_sv_GW at 900 eV": 176.1}, "error_in_%": {"I and Ba_sv at 400 eV": -6.2, "I_sv_GW and Ba_sv_GW at 900 eV": 5.6}}, {"distance_Å": 1.3, "all_electrons_eV": 119.2, "VASP_eV": {"I and Ba_sv at 400 eV": 118.7, "I_sv_GW and Ba_sv_GW at 900 eV": 123.0}, "error_in_%": {"I and Ba_sv at 400 eV": -0.5, "I_sv_GW and Ba_sv_GW at 900 eV": 3.2}}, {"distance_Å": 1.4, "all_electrons_eV": 85.83, "VASP_eV": {"I and Ba_sv at 400 eV": 88.9, "I_sv_GW and Ba_sv_GW at 900 eV": 87.19}, "error_in_%": {"I and Ba_sv at 400 eV": 3.6, "I_sv_GW and Ba_sv_GW at 900 eV": 1.6}}, {"distance_Å": 1.5, "all_electrons_eV": 62.05, "VASP_eV": {"I and Ba_sv at 400 eV": 65.78, "I_sv_GW and Ba_sv_GW at 900 eV": 62.52}, "error_in_%": {"I and Ba_sv at 400 eV": 6.0, "I_sv_GW and Ba_sv_GW at 900 eV": 0.7}}, {"distance_Å": 1.6, "all_electrons_eV": 44.89, "VASP_eV": {"I and Ba_sv at 400 eV": 48.17, "I_sv_GW and Ba_sv_GW at 900 eV": 45.1}, "error_in_%": {"I and Ba_sv at 400 eV": 7.3, "I_sv_GW and Ba_sv_GW at 900 eV": 0.5}}, {"distance_Å": 1.8, "all_electrons_eV": 22.46, "VASP_eV": {"I and Ba_sv at 400 eV": 24.51, "I_sv_GW and Ba_sv_GW at 900 eV": 22.54}, "error_in_%": {"I and Ba_sv at 400 eV": 9.1, "I_sv_GW and Ba_sv_GW at 900 eV": 0.3}}, {"distance_Å": 2.0, "all_electrons_eV": 9.903, "VASP_eV": {"I and Ba_sv at 400 eV": 11.02, "I_sv_GW and Ba_sv_GW at 900 eV": 9.916}, "error_in_%": {"I and Ba_sv at 400 eV": 11.2, "I_sv_GW and Ba_sv_GW at 900 eV": 0.1}}, {"distance_Å": 2.2, "all_electrons_eV": 3.119, "VASP_eV": {"I and Ba_sv at 400 eV": 3.704, "I_sv_GW and Ba_sv_GW at 900 eV": 3.123}, "error_in_%": {"I and Ba_sv at 400 eV": 18.7, "I_sv_GW and Ba_sv_GW at 900 eV": 0.1}}, {"distance_Å": 2.4, "all_electrons_eV": -0.498, "VASP_eV": {"I and Ba_sv at 400 eV": -0.172, "I_sv_GW and Ba_sv_GW at 900 eV": -0.487}}]}, "notes_on_the_results": {"doubts": ["At 0.8 Å a coupled-cluster amplitude is over 0.25, so one determinant describes the pair poorly, and MP2 and CCSD(T) are less sure there."]}, "run_times": ["a free atom's levels in PySCF, in r²SCAN and then Hartree–Fock, to choose its frozen core, 2 runs (1 atoms): 6 to 10 s each on 16 vCPUs (AMD EPYC).", "all-electron runs of a free atom in PySCF: a search of its configurations in r²SCAN, and then LDA, PBE0, ωB97M-V, Hartree–Fock, MP2 and CCSD(T), 2 runs (1 atoms): 57 to 113 s each on 16 vCPUs (AMD EPYC).", "all-electron runs of the pair at each distance in PySCF: a search of its configurations in r²SCAN, and then LDA, PBE0, ωB97M-V, Hartree–Fock, MP2 and CCSD(T) (2 atoms): 13,808 s on 32 vCPUs (Intel Xeon).", "a search of the pair's configurations, in all-electron Hartree–Fock in PySCF (2 atoms): 2,941 s on 32 vCPUs (Intel Xeon).", "all-electron r²SCAN single points without spin in PySCF, of the pair and its atoms (2 atoms): 199 s on 16 vCPUs (AMD EPYC)."]}